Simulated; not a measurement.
{"property": "hyperfine couplings of a paramagnetic defect, as ESR and ENDOR would see them", "host": "diamond", "formula": "C", "defect": "Al on a site of C next to B on a site of C", "symbol": "Al_C–B_C", "charge": -1, "spin_S": "1/2", "method": "Every coupling is calculated by DFT, and not measured, in the plane-wave PAW program VASP 6.6.1 (a patched build), with the tensors as in Szász, Hornos, Marsman and Gali (Phys. Rev. B 88, 075202). Each is under its method's name: the screened hybrid HSE06; DD-PBE0, an unscreened hybrid with a share of 1/ε∞ = 0.173 of exact exchange (with ε∞ from r²SCAN in our DFT code); the meta-GGA r²SCAN; or the GGA PBEsol. With less exact exchange a trapped carrier tends to spread further. The cell has 216 sites, on r²SCAN's lattice from our DFT code, with the Γ point alone, a cutoff of 400 eV and the PAW files Al_GW, B and C. The starting structure and the spin came from an earlier search over sites, shapes and spins, in r²SCAN and HSE06 in our DFT code. HSE06 relaxed it at that spin, aiming at forces under 0.05 eV/Å. Each method was then made self-consistent at that one structure and spin, from HSE06's orbitals. The contact term includes VASP's perturbative term for the core's polarisation at B and C, which VASP finds with a GGA's potential in every method. It leaves out the frozen core's polarisation at Al. The calculation is scalar-relativistic, with no spin–orbit coupling, and so has no g shift and no orbital term. It has no vibrations either. Nuclear spins, moments and abundances are from EasySpin's table, after Stone (IAEA INDC(NDS)-0658 and 0650).", "lab_check": "For nuclei other than transition-metal guests' own, the method passed its check against 73 measured couplings of 45 centres: HSE06's median error in a coupling's size was 7%, with 65 within 30%. DD-PBE0's was 7%, r²SCAN's 10% and PBEsol's 19%. HSE06's median error in 16 measured quadrupole couplings' sizes was 8%, and 58 of 71 centres had the point group of their source's model. Signs weren't checked, and many of the measured values were read from abstracts or from others' tables. Another 8 measured centres have no finished calculation.", "known_error": "In tests in HSE06 on a few centres, the largest coupling of the atom with the most spin changed by up to 7% in a cell twice as large (5 centres, in SiC, AlN, Si₃N₄ and HfO₂), by up to 3% with a higher cutoff and finer grids (9 centres), and by under 1% when relaxed further (10). In the first two of those tests, weaker couplings changed by up to 11% and 6%. All of those were at the Γ point. For five more centres in smaller cells of InGaZnO₄, In₂O₃ and ZnO, three of them at a mean-value point, the higher cutoff and finer grids changed none by over 4%. In narrower gaps the spin reaches further, and the errors are larger: for Se⁺ in Si, in PBEsol, 512 sites on a mesh changed the nearest Si's coupling by about 20%, and a weaker one by over a factor of two. Each PAW file was tested on a few small radicals or free ions, against all-electron X2C in PySCF in the same functional, with the coupling's operator by our own code. Each isotope below has VASP's error in a for the worst test with s-like spin, and for the worst with pure p or d spin, whose a comes from polarisation alone, where there was such a test. Those errors are percentages of the all-electron HSE06 value, and a positive one lies on the side away from zero. With p or d spin, much of r²SCAN's and PBEsol's difference from HSE06 in a is this error in the core's treatment, so b and the atoms' spins compare the functionals more fairly. The field gradients weren't tested in that way. Quadrupole couplings of B, Zn, Ga, Ge and In may be somewhat off. Searching 61 defects again, with three times the random moves, found a lower state at 7 of their 183 stable charges (4%).", "definitions": "Couplings are for H = S·A·I, with the state's whole spin S, and include the sign of the isotope's magnetic moment. The isotropic part a is the contact term. The axial part b is half of the dipolar principal value of largest size, so an axial tensor has a + 2b along its axis and a − b across it. At g = 2, 28.0 MHz splits a line by 1 mT. Vzz is the electric field gradient's principal value of largest size, and η is |Vxx − Vyy|/|Vzz|. In the methods other than HSE06, b and Vzz are from the principal values whose axes lie nearest to HSE06's. An atom's spin is the net spin, in electrons, of all the space that is nearer to it than to any other atom, so a vacancy's is shared among its neighbours. The parts by angular momentum are those within its PAW sphere, which misses much of a diffuse orbital and can take in some of a neighbour's. Places are in Å from the defect's middle. They and the axes are in the Cartesian frame of the primitive cell below. A small v is a vacancy.", "notes": ["The quadrupole coupling of Al may be somewhat too small, through its PAW file."], "structure_in_HSE06": {"in_words": "One Al lies on a 4-fold site of C, with 3 C at 1.78 Å and 1 B at 1.86 Å. One B lies 0.35 Å from a 4-fold site of C, with 3 C at 1.54 Å and 1 Al at 1.86 Å. Those two atoms are 1.86 Å apart.", "atoms_as_element_x_y_z_spin": ["Al 0.54 -0.54 0.54 0.17", "B -0.54 0.54 -0.54 0.46", "C -1.27 -0.60 -1.27 0.02", "C 0.60 1.27 -1.27 0.02", "C -1.27 1.27 0.60 0.02", "C -0.48 -1.57 1.57 0.02", "C 1.57 0.48 1.57 0.02", "C 1.57 -1.57 -0.48 0.02"]}, "spin_on_all_atoms_by_element": {"HSE06": {"Al": 0.17, "B": 0.46, "C": 0.37}, "DD-PBE0": {"Al": 0.17, "B": 0.45, "C": 0.38}, "r²SCAN": {"Al": 0.17, "B": 0.47, "C": 0.36}, "PBEsol": {"Al": 0.16, "B": 0.42, "C": 0.42}}, "isotopes": {"²⁷Al": {"I": "5/2", "γ/2π_MHz/T": 11.103, "Q_barn": 0.1466, "natural_abundance_percent": 100.0, "tests_on_radicals": {"with s-like spin": {"all_electron_a_in_HSE06_MHz": 640, "VASP's_error_percent": {"HSE06": -1, "r²SCAN": -5, "PBEsol": 0}}, "with pure p spin": {"all_electron_a_in_HSE06_MHz": -118, "VASP's_error_percent": {"HSE06": 4, "r²SCAN": 11, "PBEsol": -4}}, "VASP's_error_in_b_in_HSE06_percent": 0}}, "¹¹B": {"I": "3/2", "γ/2π_MHz/T": 13.663, "Q_barn": 0.04059, "natural_abundance_percent": 80.1, "tests_on_radicals": {"with s-like spin": {"all_electron_a_in_HSE06_MHz": 375, "VASP's_error_percent": {"HSE06": 1, "r²SCAN": 2, "PBEsol": 4}}, "with pure p spin": {"all_electron_a_in_HSE06_MHz": -22.0, "VASP's_error_percent": {"HSE06": 99, "r²SCAN": -81, "PBEsol": 5}}, "VASP's_error_in_b_in_HSE06_percent": 2}}, "¹³C": {"I": "1/2", "γ/2π_MHz/T": 10.708, "natural_abundance_percent": 1.07, "tests_on_radicals": {"with s-like spin": {"all_electron_a_in_HSE06_MHz": 288, "VASP's_error_percent": {"HSE06": 1, "r²SCAN": 9, "PBEsol": 5}}, "with pure p spin": {"all_electron_a_in_HSE06_MHz": 83.2, "VASP's_error_percent": {"HSE06": 5, "r²SCAN": 40, "PBEsol": 19}}, "VASP's_error_in_b_in_HSE06_percent": 3}}}, "about_the_shells": "No symmetry was imposed on the runs. The approximate point group has those of the crystal's operations that keep the nearby atoms within 0.07 Å (0.2 Å in a flexible network, if its bonds match), and the main spins and their couplings within 15%, in HSE06 or on a mesh if one was run. Spins and tensors are averaged over it, since the supercell and its k-point often have less symmetry than the defect. Where they split like nuclei by more than that, the group found is too low. A shell is the nuclei of one element that lie about as far from the defect's middle and whose principal values match within about 5% of the largest, by symmetry or by chance. Its values are their mean, and its place, neighbours and axis are those of one of them. Only the defect's own atoms, those with the most spin and the most strongly coupled are given, and none that lies nearly as close to the defect's image in the next cell. The values are for one frozen structure, whose spin can be gathered on fewer atoms than ESR finds. A real centre that hops or tunnels between like distortions shows their average, and one on another of the host's sites may differ.", "approximate_point_group": "C3v", "shells": [{"nucleus": "²⁷Al", "count": 1, "role": "the defect's own", "place_Å": "0.54 -0.54 0.54", "from_the_nearest_atom_with_the_most_spin_Å": 1.86, "neighbours": "3 C at 1.78 Å and 1 B at 1.86 Å", "spin_on_each_atom": {"HSE06": 0.171, "DD-PBE0": 0.168, "r²SCAN": 0.168, "PBEsol": 0.158}, "spin_in_its_sphere_in_HSE06": {"s": 0.023, "p": 0.125, "d": 0.027}, "isotropic_a_MHz": {"HSE06": 183, "DD-PBE0": 173, "r²SCAN": 189, "PBEsol": 148}, "axial_b_MHz": {"HSE06": 50.2, "DD-PBE0": 49.6, "r²SCAN": 48.9, "PBEsol": 47.0}, "principal_values_in_HSE06_MHz": [283, 133, 133], "axis_of_b_in_HSE06": "0.58 -0.58 0.58", "quadrupole_coupling_eQVzz/h_MHz": {"HSE06": 15.2, "DD-PBE0": 15.0, "r²SCAN": 14.5, "PBEsol": 14.3}, "η_in_HSE06": 0.0}, {"nucleus": "¹¹B", "count": 1, "role": "the defect's own and the one with the most spin in HSE06", "place_Å": "-0.54 0.54 -0.54", "neighbours": "3 C at 1.54 Å and 1 Al at 1.86 Å", "spin_on_each_atom": {"HSE06": 0.462, "DD-PBE0": 0.455, "r²SCAN": 0.465, "PBEsol": 0.421}, "spin_in_its_sphere_in_HSE06": {"s": 0.021, "p": 0.331}, "isotropic_a_MHz": {"HSE06": 37.7, "DD-PBE0": 34.0, "r²SCAN": 68.7, "PBEsol": 21.7}, "core's_part_of_a_in_HSE06_MHz": -59.5, "axial_b_MHz": {"HSE06": 42.4, "DD-PBE0": 41.9, "r²SCAN": 43.9, "PBEsol": 38.7}, "principal_values_in_HSE06_MHz": [122, -4.68, -4.68], "axis_of_b_in_HSE06": "0.58 -0.58 0.58", "quadrupole_coupling_eQVzz/h_MHz": {"HSE06": 1.21, "DD-PBE0": 1.18, "r²SCAN": 1.07, "PBEsol": 1.08}, "η_in_HSE06": 0.0}, {"nucleus": "¹³C", "count": 3, "place_Å": "-2.14 0.32 -2.14", "from_the_nearest_atom_with_the_most_spin_Å": 2.28, "neighbours": "4 C at 1.52 to 1.55 Å", "spin_on_each_atom": {"HSE06": 0.04, "DD-PBE0": 0.04, "r²SCAN": 0.04, "PBEsol": 0.04}, "spin_in_its_sphere_in_HSE06": {"s": 0.006, "p": 0.021}, "isotropic_a_MHz": {"HSE06": 39.2, "DD-PBE0": 38.5, "r²SCAN": 42.7, "PBEsol": 36.6}, "core's_part_of_a_in_HSE06_MHz": -3.87, "axial_b_MHz": {"HSE06": 4.69, "DD-PBE0": 4.68, "r²SCAN": 4.84, "PBEsol": 4.58}, "principal_values_in_HSE06_MHz": [48.6, 34.6, 34.5], "axis_of_b_in_HSE06": "0.59 -0.55 0.59"}, {"nucleus": "¹³C", "count": 3, "place_Å": "-3.02 -0.56 -3.02", "from_the_nearest_atom_with_the_most_spin_Å": 3.68, "neighbours": "4 C at 1.52 to 1.54 Å", "spin_on_each_atom": {"HSE06": 0.013, "DD-PBE0": 0.013, "r²SCAN": 0.014, "PBEsol": 0.014}, "spin_in_its_sphere_in_HSE06": {"s": 0.002, "p": 0.007}, "isotropic_a_MHz": {"HSE06": 13.6, "DD-PBE0": 13.5, "r²SCAN": 15.2, "PBEsol": 13.4}, "core's_part_of_a_in_HSE06_MHz": -1.34, "axial_b_MHz": {"HSE06": 1.79, "DD-PBE0": 1.79, "r²SCAN": 1.91, "PBEsol": 1.78}, "principal_values_in_HSE06_MHz": [17.1, 11.9, 11.7], "axis_of_b_in_HSE06": "0.62 0.49 0.62"}, {"nucleus": "¹³C", "count": 3, "place_Å": "1.57 -1.57 -0.48", "from_the_nearest_atom_with_the_most_spin_Å": 2.98, "neighbours": "3 C at 1.50 to 1.51 Å and 1 Al at 1.78 Å", "spin_on_each_atom": {"HSE06": 0.021, "DD-PBE0": 0.022, "r²SCAN": 0.021, "PBEsol": 0.023}, "spin_in_its_sphere_in_HSE06": {"s": 0.002, "p": 0.013}, "isotropic_a_MHz": {"HSE06": 9.73, "DD-PBE0": 9.27, "r²SCAN": 10.6, "PBEsol": 7.82}, "core's_part_of_a_in_HSE06_MHz": -2.66, "axial_b_MHz": {"HSE06": 3.1, "DD-PBE0": 3.14, "r²SCAN": 3.24, "PBEsol": 3.23}, "principal_values_in_HSE06_MHz": [15.9, 6.64, 6.63], "axis_of_b_in_HSE06": "0.68 -0.68 -0.29"}, {"nucleus": "¹³C", "count": 3, "place_Å": "-1.27 -0.60 -1.27", "from_the_nearest_atom_with_the_most_spin_Å": 1.54, "neighbours": "1 B at 1.54 Å and 3 C at 1.54 Å", "spin_on_each_atom": {"HSE06": 0.018, "DD-PBE0": 0.019, "r²SCAN": 0.014, "PBEsol": 0.023}, "spin_in_its_sphere_in_HSE06": {"s": -0.002, "p": 0.001}, "isotropic_a_MHz": {"HSE06": -10.7, "DD-PBE0": -10.3, "r²SCAN": -9.62, "PBEsol": -8.68}, "core's_part_of_a_in_HSE06_MHz": -0.62, "axial_b_MHz": {"HSE06": 2.73, "DD-PBE0": 2.8, "r²SCAN": 2.81, "PBEsol": 2.97}, "principal_values_in_HSE06_MHz": [-14.1, -12.8, -5.29], "axis_of_b_in_HSE06": "0.68 0.27 0.68"}, {"nucleus": "¹³C", "count": 6, "place_Å": "-2.14 0.34 1.46", "from_the_nearest_atom_with_the_most_spin_Å": 2.57, "neighbours": "4 C at 1.53 to 1.55 Å", "spin_on_each_atom": {"HSE06": 0.005, "DD-PBE0": 0.005, "r²SCAN": 0.005, "PBEsol": 0.005}, "spin_in_its_sphere_in_HSE06": {"s": 0.001, "p": 0.004}, "isotropic_a_MHz": {"HSE06": 3.76, "DD-PBE0": 3.63, "r²SCAN": 4.37, "PBEsol": 3.14}, "core's_part_of_a_in_HSE06_MHz": -0.7, "axial_b_MHz": {"HSE06": 1.01, "DD-PBE0": 1.0, "r²SCAN": 1.04, "PBEsol": 0.96}, "principal_values_in_HSE06_MHz": [5.78, 3.05, 2.44], "axis_of_b_in_HSE06": "0.69 0.36 -0.63"}, {"nucleus": "¹³C", "count": 3, "place_Å": "2.36 -2.36 0.53", "from_the_nearest_atom_with_the_most_spin_Å": 4.23, "neighbours": "4 C at 1.51 to 1.56 Å", "spin_on_each_atom": {"HSE06": 0.007, "DD-PBE0": 0.007, "r²SCAN": 0.007, "PBEsol": 0.008}, "spin_in_its_sphere_in_HSE06": {"s": 0.001, "p": 0.004}, "isotropic_a_MHz": {"HSE06": 3.3, "DD-PBE0": 3.22, "r²SCAN": 3.67, "PBEsol": 2.95}, "core's_part_of_a_in_HSE06_MHz": -0.92, "axial_b_MHz": {"HSE06": 1.15, "DD-PBE0": 1.18, "r²SCAN": 1.23, "PBEsol": 1.29}, "principal_values_in_HSE06_MHz": [5.59, 2.2, 2.09], "axis_of_b_in_HSE06": "0.62 -0.62 0.47"}], "agreement_between_methods": {"about": "Each is against HSE06. The overlap is 1 − Σ|s − s′|/Σ(|s| + |s′|) over all atoms, and is 1 where their spins are the same. The counts and the mean are over the shells above that have a principal value of 5 MHz or more in HSE06, and the mean is of the changes' sizes, in the principal value whose axis lies nearest to that of HSE06's largest.", "DD-PBE0": {"overlap_of_the_atoms'_spins": 0.99, "shells_with_the_same_sign_of_a": "8 of 8", "same_strongest_shell": true, "mean_change_in_the_largest_principal_value_percent": 2}, "r²SCAN": {"overlap_of_the_atoms'_spins": 0.98, "shells_with_the_same_sign_of_a": "8 of 8", "same_strongest_shell": true, "mean_change_in_the_largest_principal_value_percent": 11}, "PBEsol": {"overlap_of_the_atoms'_spins": 0.95, "shells_with_the_same_sign_of_a": "8 of 8", "same_strongest_shell": true, "mean_change_in_the_largest_principal_value_percent": 10}}, "host_crystal": {"space_group": "Fd-3m", "primitive_cell_Å": ["0.0000 1.7799 -1.7799", "-1.7799 -1.7799 0.0000", "0.0000 1.7799 1.7799"], "supercell_matrix": [[-3, 0, 3], [-3, 0, -3], [-3, -6, -3]], "nearest_image_Å": 10.7}, "run_times": ["a rough start in PBEsol or PBEsol+U, an HSE06 relaxation, and the couplings in HSE06 and then in the three other methods, in VASP (216 atoms): 1,199 s on 16 vCPUs (AMD EPYC)."]}